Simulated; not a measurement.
{"material": "amorphous Ga₀.₉Ti₀.₁O₁.₁₃N₀.₂₈ on GaAs", "family": "amorphous insulators on silicon, germanium and other cubic channels", "design": {"channel": "GaAs", "host": "Ga", "guest": "Ti", "share": 0.1, "nitrogen": 0.2}, "what": "one periodic stack of amorphous Ga₀.₉Ti₀.₁O₁.₁₃N₀.₂₈ and GaAs(001), with two interfaces", "formula": "Ga107Ti7As40N21O83", "method": "A stack is periodic, with two abrupt interfaces on GaAs(001), and has no native oxide, interlayer, hydrogen or fixed charge. Both of the channel's faces end in Ga. The insulator has just enough extra anions to take the electrons of the faces' cut bonds. The insulator was melted and quenched between the faces by the learned potential PET-MAD, with every mass set to 25 u, under restraints that keep the channel whole, its back bonds free of anions, the anions apart and the film unpolarised. Then r²SCAN relaxed it for up to about eight steps at one k-point, with the channel's inner planes held, and lined up the two sides by the potentials at their atoms. The insulator's edges are medians over 6 cells of the glass alone, which PET-MAD quenched and r²SCAN relaxed. They are from PBE0 with 1/ε∞ of exact exchange, in one snapshot of PET-MAD's zero-point and 300 K vibrations. The channel's edges are HSE06's at r²SCAN's lattice, with the valence edge raised as spin–orbit coupling raises r²SCAN's. The code is our DFT code, but for the channel's lattice and spin–orbit shift and the glass's ε∞, which are VASP's.", "check_against_measurements": {"summary": "This method failed its check, against internal photoemission from one group on 12 channels and photoemission from seven groups on silicon. Between channels, a change in the insulator's conduction edge over the channel's valence edge was 0.68 eV off (root mean square), where 0.5 was allowed and predicting no change gives 0.70. A change of insulator was 0.69 eV off for electrons, against 0.64, and 0.87 for holes, against 0.92. Without silica, both were about twice as far off as predicting no change. Against internal photoemission, the conduction edges of insulators other than silica lay 0.5 eV too low on silicon, on average, and 0.5 eV too high on germanium. Barriers for holes were 0.7 eV too high on average, and Al₂O₃'s and HfO₂'s on silicon 0.9 to 2.3 eV too high. Nine of the alloy channels weren't compared, SiGe among them. The channel's gap, which the barrier for electrons subtracts, is unchecked, as are the density, the permittivity and the bonds.", "properties": {}}, "caveats": ["The potential feels no long-range field, and it sets where the ions near the interface end up, and so the interface's dipole. Melting eight pairs again in r²SCAN moved their mean barriers by up to 0.7 eV, and the standard errors leave that out.", "A stack has a gap if r²SCAN gives it over 0.3 eV at its one k-point. The others are averaged in, and the mean is unsound if they are the majority.", "By our own rule, a cell is partly crystallised if its cations' strongest Bragg peak is over half a perfect crystal's. Glassy ones have 0.15 to 0.4 of it, and some lie between.", "The hybrid's gaps of these glasses can miss those of real films by about 2 eV either way. Silica's is 9.9 eV against a measured 8.9 (Afanas'ev and Stesmans, 2000)."], "this_stack": {"electron_barrier_ev": 0.262, "hole_barrier_ev": 2.469, "r2scan_gap_at_one_k_point_ev": 1.234}, "mean_of_all_stacks": {"electron_barrier_ev": 0.167, "hole_barrier_ev": 2.562, "percent_with_a_gap": 100.0}, "partly_crystallised": false, "strongest_bragg_peak_of_the_cations": 0.153, "mean_atom_of_the_channel_faces": {"bonds_to_insulator_anions": 2.0, "bonds_to_insulator_cations": 0.188, "bonds_along_the_face": 0.0, "share_with_under_four_bonds": 0.125}, "largest_force_left_ev_angstrom": 0.138, "quench_ps": 15.0, "structure_from_learned_potential": {"lattice_angstrom": [[11.336, 0.0, 0.0], [0.0, 11.336, 0.0], [0.0, 0.0, 33.506]], "sites_fractional": [["Ga", 0.9989, 0.0022, 0.4271], ["Ga", 0.283, 0.2834, 0.4113], ["Ga", 0.9906, 0.4797, 0.4511], ["Ga", 0.2729, 0.77, 0.4339], ["Ga", 0.5026, 0.9744, 0.4252], ["Ga", 0.778, 0.2811, 0.4249], ["Ga", 0.4708, 0.473, 0.4113], ["Ga", 0.7858, 0.7763, 0.4249], ["As", 0.1164, 0.3876, 0.3842], ["As", 0.3862, 0.1181, 0.3825], ["As", 0.1309, 0.8761, 0.3846], ["As", 0.3742, 0.6392, 0.3815], ["As", 0.6352, 0.3791, 0.3794], ["As", 0.8812, 0.1342, 0.3831], ["As", 0.6347, 0.8715, 0.3803], ["As", 0.8945, 0.6218, 0.3895], ["Ga", 0.0049, 0.2564, 0.3394], ["Ga", 0.2486, 0.9989, 0.3398], ["Ga", 0.0048, 0.7515, 0.3417], ["Ga", 0.2476, 0.504, 0.3398], ["Ga", 0.5054, 0.2503, 0.3383], ["Ga", 0.7547, 0.0065, 0.3397], ["Ga", 0.504, 0.7522, 0.3381], ["Ga", 0.7598, 0.5128, 0.3405], ["As", 0.125, 0.125, 0.2961], ["As", 0.375, 0.375, 0.2961], ["As", 0.125, 0.625, 0.2961], ["As", 0.375, 0.875, 0.2961], ["As", 0.625, 0.125, 0.2961], ["As", 0.875, 0.375, 0.2961], ["As", 0.625, 0.625, 0.2961], ["As", 0.875, 0.875, 0.2961], ["Ga", 0.0, 0.0, 0.2538], ["Ga", 0.25, 0.25, 0.2538], ["Ga", 0.0, 0.5, 0.2538], ["Ga", 0.25, 0.75, 0.2538], ["Ga", 0.5, 0.0, 0.2538], ["Ga", 0.75, 0.25, 0.2538], ["Ga", 0.5, 0.5, 0.2538], ["Ga", 0.75, 0.75, 0.2538], ["As", 0.125, 0.375, 0.2115], ["As", 0.375, 0.125, 0.2115], ["As", 0.125, 0.875, 0.2115], ["As", 0.375, 0.625, 0.2115], ["As", 0.625, 0.375, 0.2115], ["As", 0.875, 0.125, 0.2115], ["As", 0.625, 0.875, 0.2115], ["As", 0.875, 0.625, 0.2115], ["Ga", 0.0, 0.25, 0.1692], ["Ga", 0.25, 0.0, 0.1692], ["Ga", 0.0, 0.75, 0.1692], ["Ga", 0.25, 0.5, 0.1692], ["Ga", 0.5, 0.25, 0.1692], ["Ga", 0.75, 0.0, 0.1692], ["Ga", 0.5, 0.75, 0.1692], ["Ga", 0.75, 0.5, 0.1692], ["As", 0.125, 0.125, 0.1269], ["As", 0.375, 0.375, 0.1269], ["As", 0.125, 0.625, 0.1269], ["As", 0.375, 0.875, 0.1269], ["As", 0.625, 0.125, 0.1269], ["As", 0.875, 0.375, 0.1269], ["As", 0.625, 0.625, 0.1269], ["As", 0.875, 0.875, 0.1269], ["Ga", 0.0024, 0.9964, 0.0846], ["Ga", 0.2559, 0.25, 0.0833], ["Ga", 0.9944, 0.5007, 0.0851], ["Ga", 0.2542, 0.7496, 0.0863], ["Ga", 0.499, 0.0023, 0.0823], ["Ga", 0.7524, 0.2505, 0.0834], ["Ga", 0.5021, 0.4956, 0.085], ["Ga", 0.7468, 0.7561, 0.0838], ["As", 0.1226, 0.3761, 0.0442], ["As", 0.3913, 0.139, 0.0378], ["As", 0.141, 0.8797, 0.044], ["As", 0.3759, 0.6217, 0.0454], ["As", 0.6317, 0.3806, 0.0406], ["As", 0.8743, 0.1172, 0.0406], ["As", 0.6153, 0.8706, 0.0378], ["As", 0.8732, 0.6313, 0.0433], ["Ga", 0.0356, 0.218, 0.006], ["Ga", 0.2711, 0.0025, 1.0], ["Ga", 0.0309, 0.7317, 0.0086], ["Ga", 0.2361, 0.5156, 0.0038], ["Ga", 0.5364, 0.254, 0.9911], ["Ga", 0.7273, 0.0124, 0.998], ["Ga", 0.5054, 0.7158, 0.9973], ["Ga", 0.7405, 0.521, 0.9982], ["Ga", 0.8353, 0.3175, 0.8551], ["Ga", 0.355, 0.8306, 0.9214], ["Ga", 0.0617, 0.5025, 0.8735], ["N", 0.4318, 0.0209, 0.7295], ["O", 0.5457, 0.6573, 0.8169], ["N", 0.6222, 0.4153, 0.6578], ["N", 0.8689, 0.375, 0.459], ["Ga", 0.2232, 0.1252, 0.7999], ["Ga", 0.3291, 0.6826, 0.6414], ["N", 0.9305, 0.7418, 0.5713], ["O", 0.5296, 0.9101, 0.6396], ["O", 0.6725, 0.747, 0.5748], ["O", 0.4243, 0.7062, 0.9488], ["Ga", 0.6511, 0.5338, 0.832], ["Ga", 0.6978, 0.9009, 0.903], ["N", 0.7934, 0.9257, 0.6136], ["Ga", 0.4475, 0.3097, 0.7974], ["O", 0.4972, 0.7405, 0.5123], ["O", 0.563, 0.3192, 0.9413], ["O", 0.7029, 0.0465, 0.8794], ["O", 0.9609, 0.3814, 0.8846], ["Ga", 0.0958, 0.0623, 0.7187], ["O", 0.6967, 0.0514, 0.7167], ["O", 0.1779, 0.918, 0.7127], ["N", 0.1222, 0.0084, 0.8225], ["O", 0.5463, 0.3941, 0.8342], ["Ga", 0.3579, 0.1731, 0.8731], ["O", 0.3022, 0.4532, 0.5329], ["O", 0.3172, 0.424, 0.9701], ["Ga", 0.2086, 0.5341, 0.5718], ["O", 0.3093, 0.3847, 0.786], ["O", 0.9975, 0.6759, 0.7111], ["O", 0.5177, 0.1877, 0.8824], ["O", 0.5519, 0.894, 0.8046], ["N", 0.4949, 0.2781, 0.7418], ["Ga", 0.7531, 0.3963, 0.4969], ["O", 0.0031, 0.1363, 0.6807], ["O", 0.2355, 0.0925, 0.8975], ["Ga", 0.0828, 0.3373, 0.5276], ["O", 0.1852, 0.2067, 0.5458], ["O", 0.8951, 0.9131, 0.6957], ["Ga", 0.1513, 0.9527, 0.873], ["O", 0.7769, 0.679, 0.8192], ["Ga", 0.5372, 0.4119, 0.709], ["O", 0.7185, 0.3226, 0.5475], ["N", 0.4559, 0.2248, 0.5298], ["Ga", 0.8569, 0.7523, 0.6979], ["Ga", 0.638, 0.9014, 0.5939], ["Ga", 0.6488, 0.6973, 0.5191], ["O", 0.3805, 0.4515, 0.6899], ["Ti", 0.9133, 0.9238, 0.5658], ["O", 0.303, 0.224, 0.6712], ["O", 0.964, 0.2513, 0.5522], ["Ga", 0.6776, 0.2568, 0.6503], ["Ga", 0.287, 0.5577, 0.7153], ["N", 0.826, 0.4833, 0.5973], ["Ga", 0.1257, 0.6818, 0.4989], ["Ga", 0.3318, 0.1286, 0.5446], ["O", 0.8575, 0.9223, 0.4426], ["Ti", 0.1516, 0.4033, 0.7871], ["O", 0.4996, 0.8038, 0.7125], ["O", 0.4674, 0.5213, 0.9009], ["Ga", 0.8308, 0.6748, 0.8715], ["N", 0.9913, 0.0402, 0.6031], ["O", 0.0819, 0.9122, 0.5484], ["O", 0.1814, 0.6842, 0.5512], ["Ti", 0.4454, 0.7819, 0.8219], ["Ga", 0.5044, 0.3608, 0.8888], ["N", 0.3802, 0.1485, 0.816], ["O", 0.9843, 0.407, 0.7612], ["O", 0.6361, 0.1247, 0.9709], ["O", 0.7806, 0.4295, 0.8188], ["Ti", 0.5943, 0.686, 0.6928], ["O", 0.9855, 0.6034, 0.492], ["O", 0.1819, 0.5501, 0.9076], ["Ga", 0.0197, 0.504, 0.716], ["O", 0.3412, 0.8078, 0.7787], ["Ga", 0.4826, 0.0382, 0.7866], ["O", 0.8177, 0.9804, 0.5283], ["O", 0.747, 0.3052, 0.7348], ["O", 0.3797, 0.8399, 0.8661], ["Ga", 0.6412, 0.1898, 0.7428], ["Ga", 0.9879, 0.2987, 0.6638], ["O", 0.8574, 0.4511, 0.9705], ["O", 0.1163, 0.3934, 0.6876], ["Ga", 0.4153, 0.1863, 0.6324], ["O", 0.7301, 0.7584, 0.7362], ["N", 0.3764, 0.3807, 0.4441], ["Ti", 0.8887, 0.0481, 0.6435], ["O", 0.7019, 0.5754, 0.8854], ["O", 0.2943, 0.8113, 0.6093], ["N", 0.8557, 0.1971, 0.8175], ["O", 0.24, 0.6186, 0.4651], ["Ga", 0.1035, 0.6881, 0.9271], ["N", 0.5797, 0.0116, 0.4776], ["O", 0.6179, 0.1301, 0.7946], ["O", 0.7827, 0.9428, 0.9515], ["O", 0.5131, 0.9456, 0.5614], ["Ga", 0.8072, 0.7448, 0.61], ["O", 0.1642, 0.5325, 0.747], ["Ga", 0.5553, 0.0075, 0.6862], ["Ga", 0.1195, 0.7762, 0.6889], ["Ga", 0.2349, 0.3722, 0.6492], ["O", 0.0649, 0.7841, 0.6387], ["O", 0.078, 0.0619, 0.4698], ["Ga", 0.8899, 0.3462, 0.9339], ["O", 0.9801, 0.6358, 0.8889], ["O", 0.3909, 0.3307, 0.6084], ["O", 0.7715, 0.2725, 0.9037], ["O", 0.8396, 0.8306, 0.887], ["O", 0.1388, 0.6332, 0.9815], ["N", 0.5557, 0.1526, 0.658], ["Ga", 0.7397, 0.9456, 0.4823], ["Ga", 0.7788, 0.505, 0.6517], ["O", 0.1872, 0.8196, 0.9061], ["O", 0.3361, 0.333, 0.8868], ["O", 0.007, 0.2437, 0.9508], ["N", 0.7579, 0.6756, 0.6602], ["Ga", 0.0765, 0.1696, 0.586], ["O", 0.5855, 0.7946, 0.9022], ["Ga", 0.1107, 0.1282, 0.9313], ["N", 0.7888, 0.9325, 0.794], ["O", 0.0233, 0.0077, 0.908], ["Ga", 0.7427, 0.0681, 0.8246], ["O", 0.4927, 0.6412, 0.6494], ["O", 0.3361, 0.0784, 0.5997], ["O", 0.7202, 0.7819, 0.477], ["Ga", 0.4012, 0.9275, 0.602], ["O", 0.9715, 0.07, 0.7556], ["O", 0.3144, 0.9854, 0.5189], ["Ga", 0.6443, 0.1732, 0.9167], ["Ga", 0.9117, 0.5851, 0.547], ["O", 0.1109, 0.2486, 0.8082], ["Ga", 0.8355, 0.984, 0.7418], ["Ga", 0.4683, 0.4807, 0.6299], ["Ga", 0.9244, 0.8976, 0.9291], ["O", 0.8995, 0.4387, 0.682], ["N", 0.2828, 0.5282, 0.622], ["Ti", 0.3477, 0.8544, 0.728], ["N", 0.7413, 0.5548, 0.521], ["O", 0.2164, 0.1467, 0.7442], ["O", 0.356, 0.9441, 0.9594], ["N", 0.2777, 0.7127, 0.6954], ["O", 0.9921, 0.7809, 0.957], ["Ga", 0.3634, 0.1803, 0.7201], ["O", 0.059, 0.4772, 0.5575], ["N", 0.8337, 0.2227, 0.6336], ["Ga", 0.4296, 0.3684, 0.5536], ["O", 0.1268, 0.5016, 0.8262], ["O", 0.147, 0.1055, 0.9843], ["O", 0.1046, 0.2909, 0.6216], ["Ga", 0.8463, 0.336, 0.7752], ["O", 0.3932, 0.8748, 0.4501], ["Ga", 0.1576, 0.9608, 0.5013], ["Ga", 0.3181, 0.4699, 0.919], ["Ga", 0.2746, 0.4642, 0.4769], ["Ga", 0.4605, 0.8951, 0.5054], ["Ga", 0.9997, 0.1161, 0.8091], ["Ga", 0.6832, 0.4815, 0.5679], ["Ga", 0.8468, 0.3141, 0.5842], ["Ga", 0.5648, 0.1715, 0.4946], ["O", 0.6653, 0.2704, 0.4693], ["Ti", 0.7033, 0.796, 0.7889], ["O", 0.1223, 0.3943, 0.4784], ["O", 0.1581, 0.8205, 0.4739], ["O", 0.5244, 0.4879, 0.5755], ["O", 0.5756, 0.5645, 0.7254], ["Ga", 0.5719, 0.638, 0.9189], ["O", 0.6289, 0.6206, 0.9731], ["Ga", 0.1121, 0.7907, 0.587]]}, "structure_after_r2scan": {"lattice_angstrom": [[11.336, 0.0, 0.0], [0.0, 11.336, 0.0], [0.0, 0.0, 33.506]], "sites_fractional": [["Ga", 0.9937, 0.9911, 0.4262], ["Ga", 0.2796, 0.2729, 0.411], ["Ga", 0.9887, 0.4615, 0.4476], ["Ga", 0.2673, 0.7582, 0.4323], ["Ga", 0.4976, 0.9641, 0.4242], ["Ga", 0.7706, 0.2682, 0.4226], ["Ga", 0.469, 0.4643, 0.4113], ["Ga", 0.7807, 0.7663, 0.4226], ["As", 0.1153, 0.3804, 0.3835], ["As", 0.3843, 0.111, 0.382], ["As", 0.1279, 0.8693, 0.3837], ["As", 0.3738, 0.6317, 0.3814], ["As", 0.6326, 0.3741, 0.3782], ["As", 0.8793, 0.1258, 0.3823], ["As", 0.6314, 0.8654, 0.3791], ["As", 0.8918, 0.6153, 0.388], ["Ga", 0.001, 0.2517, 0.339], ["Ga", 0.2452, 0.9951, 0.3395], ["Ga", 0.0006, 0.7476, 0.341], ["Ga", 0.2459, 0.5009, 0.3397], ["Ga", 0.5015, 0.2468, 0.3381], ["Ga", 0.7518, 0.0022, 0.3393], ["Ga", 0.5004, 0.7479, 0.3376], ["Ga", 0.7577, 0.5102, 0.3399], ["As", 0.125, 0.125, 0.2961], ["As", 0.375, 0.375, 0.2961], ["As", 0.125, 0.625, 0.2961], ["As", 0.375, 0.875, 0.2961], ["As", 0.625, 0.125, 0.2961], ["As", 0.875, 0.375, 0.2961], ["As", 0.625, 0.625, 0.2961], ["As", 0.875, 0.875, 0.2961], ["Ga", 0.0, 0.0, 0.2538], ["Ga", 0.25, 0.25, 0.2538], ["Ga", 0.0, 0.5, 0.2538], ["Ga", 0.25, 0.75, 0.2538], ["Ga", 0.5, 0.0, 0.2538], ["Ga", 0.75, 0.25, 0.2538], ["Ga", 0.5, 0.5, 0.2538], ["Ga", 0.75, 0.75, 0.2538], ["As", 0.125, 0.375, 0.2115], ["As", 0.375, 0.125, 0.2115], ["As", 0.125, 0.875, 0.2115], ["As", 0.375, 0.625, 0.2115], ["As", 0.625, 0.375, 0.2115], ["As", 0.875, 0.125, 0.2115], ["As", 0.625, 0.875, 0.2115], ["As", 0.875, 0.625, 0.2115], ["Ga", 0.0, 0.25, 0.1692], ["Ga", 0.25, 0.0, 0.1692], ["Ga", 0.0, 0.75, 0.1692], ["Ga", 0.25, 0.5, 0.1692], ["Ga", 0.5, 0.25, 0.1692], ["Ga", 0.75, 0.0, 0.1692], ["Ga", 0.5, 0.75, 0.1692], ["Ga", 0.75, 0.5, 0.1692], ["As", 0.125, 0.125, 0.1269], ["As", 0.375, 0.375, 0.1269], ["As", 0.125, 0.625, 0.1269], ["As", 0.375, 0.875, 0.1269], ["As", 0.625, 0.125, 0.1269], ["As", 0.875, 0.375, 0.1269], ["As", 0.625, 0.625, 0.1269], ["As", 0.875, 0.875, 0.1269], ["Ga", 1.0, 0.9976, 0.084], ["Ga", 0.2536, 0.2509, 0.0831], ["Ga", 0.9925, 0.5017, 0.085], ["Ga", 0.252, 0.7511, 0.0857], ["Ga", 0.4966, 0.0034, 0.0822], ["Ga", 0.7504, 0.2512, 0.0829], ["Ga", 0.5006, 0.4965, 0.0844], ["Ga", 0.7451, 0.7563, 0.0836], ["As", 0.1182, 0.3755, 0.0436], ["As", 0.3865, 0.1393, 0.0369], ["As", 0.1366, 0.8797, 0.0426], ["As", 0.3698, 0.6193, 0.0442], ["As", 0.6285, 0.3808, 0.0391], ["As", 0.8681, 0.1157, 0.0392], ["As", 0.6092, 0.8683, 0.0374], ["As", 0.8684, 0.6293, 0.0424], ["Ga", 0.0283, 0.2191, 0.0052], ["Ga", 0.2637, 0.0046, 0.9985], ["Ga", 0.0244, 0.7314, 0.0076], ["Ga", 0.2284, 0.5143, 0.0023], ["Ga", 0.528, 0.2548, 0.99], ["Ga", 0.7164, 0.0118, 0.997], ["Ga", 0.4977, 0.7143, 0.9961], ["Ga", 0.7338, 0.5229, 0.9963], ["Ga", 0.8202, 0.3055, 0.8536], ["Ga", 0.3363, 0.8275, 0.9203], ["Ga", 0.0439, 0.4979, 0.8718], ["N", 0.4137, 0.0039, 0.7283], ["O", 0.5371, 0.6508, 0.8127], ["N", 0.6031, 0.396, 0.6562], ["N", 0.8638, 0.3607, 0.4563], ["Ga", 0.2048, 0.1143, 0.7983], ["Ga", 0.312, 0.6611, 0.6407], ["N", 0.9223, 0.7218, 0.5693], ["O", 0.5181, 0.8896, 0.6387], ["O", 0.6645, 0.7258, 0.5725], ["O", 0.4157, 0.7087, 0.9474], ["Ga", 0.637, 0.5239, 0.8302], ["Ga", 0.6827, 0.8947, 0.9019], ["N", 0.7838, 0.9035, 0.6118], ["Ga", 0.4273, 0.3009, 0.7952], ["O", 0.4921, 0.7235, 0.5083], ["O", 0.5495, 0.3165, 0.9392], ["O", 0.683, 0.0394, 0.8778], ["O", 0.9451, 0.3742, 0.8819], ["Ga", 0.0775, 0.0428, 0.7178], ["O", 0.679, 0.0347, 0.7158], ["O", 0.1595, 0.8988, 0.7116], ["N", 0.1039, 0.9984, 0.8212], ["O", 0.5249, 0.3894, 0.8316], ["Ga", 0.3415, 0.1685, 0.8715], ["O", 0.2916, 0.4346, 0.5317], ["O", 0.3036, 0.4213, 0.9674], ["Ga", 0.1949, 0.5128, 0.5701], ["O", 0.2912, 0.3775, 0.7812], ["O", 0.977, 0.657, 0.7085], ["O", 0.501, 0.1836, 0.881], ["O", 0.529, 0.8822, 0.8026], ["N", 0.4763, 0.2613, 0.74], ["Ga", 0.7484, 0.3786, 0.4947], ["O", 0.9875, 0.1157, 0.6788], ["O", 0.2159, 0.0902, 0.8949], ["Ga", 0.0712, 0.3168, 0.5251], ["O", 0.1734, 0.1878, 0.5447], ["O", 0.8761, 0.8936, 0.6952], ["Ga", 0.1324, 0.9488, 0.8726], ["O", 0.7636, 0.6678, 0.8178], ["Ga", 0.5152, 0.3947, 0.7069], ["O", 0.7075, 0.307, 0.5448], ["N", 0.4435, 0.2071, 0.5266], ["Ga", 0.8355, 0.734, 0.6974], ["Ga", 0.627, 0.8773, 0.5935], ["Ga", 0.6435, 0.6812, 0.5165], ["O", 0.3573, 0.433, 0.6902], ["Ti", 0.9035, 0.9053, 0.5645], ["O", 0.2881, 0.2077, 0.6689], ["O", 0.9508, 0.2353, 0.5508], ["Ga", 0.6626, 0.2379, 0.6499], ["Ga", 0.2706, 0.5412, 0.7171], ["N", 0.8093, 0.4643, 0.5971], ["Ga", 0.1208, 0.6652, 0.4967], ["Ga", 0.3212, 0.1107, 0.5432], ["O", 0.8503, 0.9126, 0.4401], ["Ti", 0.1312, 0.392, 0.7855], ["O", 0.4793, 0.7854, 0.7106], ["O", 0.4501, 0.5187, 0.8986], ["Ga", 0.8126, 0.669, 0.8707], ["N", 0.9762, 0.0241, 0.6012], ["O", 0.073, 0.894, 0.5477], ["O", 0.1716, 0.6638, 0.5494], ["Ti", 0.4278, 0.7685, 0.8211], ["Ga", 0.4878, 0.3573, 0.8871], ["N", 0.3615, 0.141, 0.8141], ["O", 0.9632, 0.3936, 0.7604], ["O", 0.6237, 0.1232, 0.9699], ["O", 0.7608, 0.4148, 0.8168], ["Ti", 0.5746, 0.6679, 0.6912], ["O", 0.9809, 0.5872, 0.4881], ["O", 0.1656, 0.5472, 0.9049], ["Ga", 0.9992, 0.4861, 0.7146], ["O", 0.3232, 0.7881, 0.7774], ["Ga", 0.4631, 0.0274, 0.7857], ["O", 0.8122, 0.9635, 0.5266], ["O", 0.7301, 0.2867, 0.7327], ["O", 0.3626, 0.829, 0.8648], ["Ga", 0.6223, 0.1738, 0.7415], ["Ga", 0.9709, 0.2792, 0.6628], ["O", 0.8443, 0.4592, 0.9644], ["O", 0.0971, 0.3726, 0.6878], ["Ga", 0.4017, 0.1688, 0.6309], ["O", 0.7087, 0.7408, 0.7354], ["N", 0.3741, 0.3702, 0.4432], ["Ti", 0.8737, 0.03, 0.6416], ["O", 0.6855, 0.5654, 0.8835], ["O", 0.2828, 0.7901, 0.6078], ["N", 0.8373, 0.1844, 0.8156], ["O", 0.2335, 0.6022, 0.4628], ["Ga", 0.0868, 0.683, 0.926], ["N", 0.5741, 0.9969, 0.4766], ["O", 0.5996, 0.1169, 0.7933], ["O", 0.766, 0.9389, 0.9501], ["O", 0.5034, 0.9216, 0.5602], ["Ga", 0.7988, 0.7202, 0.6082], ["O", 0.1403, 0.5208, 0.7455], ["Ga", 0.5387, 0.9891, 0.6857], ["Ga", 0.1016, 0.7561, 0.6881], ["Ga", 0.2177, 0.3566, 0.6502], ["O", 0.054, 0.7643, 0.6371], ["O", 0.0716, 0.0477, 0.4696], ["Ga", 0.8755, 0.3425, 0.932], ["O", 0.9632, 0.6308, 0.8873], ["O", 0.3859, 0.3114, 0.6055], ["O", 0.759, 0.2626, 0.9026], ["O", 0.8256, 0.8253, 0.8858], ["O", 0.1303, 0.6325, 0.9799], ["N", 0.5404, 0.1334, 0.6571], ["Ga", 0.7335, 0.9313, 0.4805], ["Ga", 0.7593, 0.4857, 0.6509], ["O", 0.1698, 0.8156, 0.9051], ["O", 0.3196, 0.3292, 0.884], ["O", 0.9941, 0.2434, 0.9499], ["N", 0.7398, 0.6569, 0.6587], ["Ga", 0.0625, 0.1538, 0.5848], ["O", 0.577, 0.7829, 0.8958], ["Ga", 0.0955, 0.1254, 0.9307], ["N", 0.7654, 0.918, 0.7927], ["O", 0.0063, 0.0049, 0.9078], ["Ga", 0.7239, 0.0553, 0.8233], ["O", 0.4759, 0.6206, 0.6477], ["O", 0.3274, 0.0583, 0.5979], ["O", 0.7164, 0.7674, 0.4749], ["Ga", 0.3903, 0.9064, 0.6006], ["O", 0.9529, 0.0528, 0.7544], ["O", 0.3063, 0.9676, 0.5174], ["Ga", 0.6278, 0.1688, 0.9154], ["Ga", 0.9047, 0.5718, 0.5416], ["O", 0.0921, 0.2372, 0.8053], ["Ga", 0.8168, 0.9669, 0.741], ["Ga", 0.456, 0.461, 0.6264], ["Ga", 0.9084, 0.8925, 0.9284], ["O", 0.8813, 0.4185, 0.6804], ["N", 0.2679, 0.5062, 0.6206], ["Ti", 0.3286, 0.836, 0.7271], ["N", 0.7358, 0.5378, 0.5183], ["O", 0.1984, 0.1292, 0.7423], ["O", 0.3404, 0.9484, 0.9555], ["N", 0.2606, 0.6936, 0.6945], ["O", 0.9765, 0.776, 0.9562], ["Ga", 0.3453, 0.1625, 0.7184], ["O", 0.0452, 0.4589, 0.554], ["N", 0.8174, 0.2032, 0.6318], ["Ga", 0.4206, 0.3496, 0.5513], ["O", 0.1108, 0.4901, 0.8248], ["O", 0.1384, 0.1072, 0.9832], ["O", 0.0882, 0.2746, 0.6207], ["Ga", 0.8261, 0.3204, 0.7737], ["O", 0.3875, 0.8639, 0.4481], ["Ga", 0.1489, 0.9439, 0.5008], ["Ga", 0.3008, 0.4656, 0.9164], ["Ga", 0.268, 0.4488, 0.476], ["Ga", 0.4545, 0.8791, 0.5037], ["Ga", 0.9811, 0.1043, 0.8075], ["Ga", 0.6732, 0.4671, 0.5654], ["Ga", 0.8329, 0.2977, 0.583], ["Ga", 0.5597, 0.157, 0.4935], ["O", 0.6573, 0.2563, 0.4666], ["Ti", 0.6811, 0.7792, 0.7881], ["O", 0.1171, 0.3739, 0.4763], ["O", 0.1517, 0.8052, 0.4724], ["O", 0.5137, 0.4721, 0.5723], ["O", 0.5549, 0.5466, 0.7236], ["Ga", 0.5567, 0.6326, 0.9175], ["O", 0.6188, 0.6204, 0.9711], ["Ga", 0.1013, 0.7695, 0.5854]]}, "definitions": "The barrier for holes is the channel's valence edge less the insulator's, and that for electrons is the insulator's conduction edge less the channel's. By our own rule, the glass's valence edge passes over one filled level for every 20 anions, which in oxides usually puts it 0.2 to 0.7 eV under the highest, and with nitrogen can put it further. Its conduction edge passes over up to as many empty levels that are spread over fewer than ten atoms.", "run_times": ["r²SCAN and HSE06 on the channel's crystal in our DFT code (8 atoms): 46 s on 16 vCPUs (Intel Xeon).", "melt, quench and vibrations of the glass with PET-MAD, 6 runs (123 atoms): 1,016 to 3,246 s each on 4 vCPUs (AMD EPYC, Intel Xeon).", "r²SCAN relaxation of the glass in our DFT code, 6 runs (123 atoms): 162 to 761 s each on 16 vCPUs (AMD EPYC, Intel Xeon).", "levels of the glass in our DFT code, once with HSE06 and twice with dielectric-dependent PBE0, 6 runs (123 atoms): 412 to 1,396 s each on 16 vCPUs (AMD EPYC, Intel Xeon).", "melt and quench of the insulator on the channel with PET-MAD, 10 runs (258 atoms): 1,329 to 2,389 s each on 16 vCPUs (AMD EPYC).", "r²SCAN relaxation of the stack in our DFT code, 10 runs (258 atoms): 232 to 903 s each on 16 vCPUs (AMD EPYC, Intel Xeon)."]}